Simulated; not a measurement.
{"formula": "GaP", "space_group": "F-43m", "property": "the elastic constants, and the bulk, shear and Young's moduli", "method": {"name": "small strains, starting from the crystal as relaxed in vdW-DF3-opt2", "program": "VASP 6.6.1", "run_in": "vdW-DF3-opt2", "as_run": ["VASP strained the relaxed crystal, in vdW-DF3-opt2."], "in_general": "The cell is strained slightly along each independent direction, its atoms are relaxed, and the elastic constants are read from the stresses, in the ground state's own method and magnetic order. The moduli are Hill's means for a dense polycrystal at 0 K. They say how a perfect crystal gives at first, and nothing of when it yields or breaks. Our DFT code, VASP or ABINIT gives the forces and stresses, and our own scripts fit the constants to them. Outside our DFT code they also relax the atoms, and they correct VASP's stress for its cutoff."}, "notes": ["VASP strained the relaxed crystal, in vdW-DF3-opt2."], "values": {"bulk_modulus_in_GPa": 79, "shear_modulus_in_GPa": 51, "Young's_modulus_in_GPa": 127}, "structure": {"cell": {"a": 5.476}, "sites": [["Ga", "4a", 0, 0, 0], ["P", "4c", 0.25, 0.25, 0.25]], "relaxed_in": "vdW-DF3-opt2", "starting_structure": "a measured one from the Crystallography Open Database"}, "notes_on_the_results": {"notes": ["Elastic constants in GPa (atoms relaxed under strains of about 1%): C₁₁ = 127, C₁₂ = 55.2, C₄₄ = 65.1.", "A polycrystal, by Hill's mean: bulk modulus 79.3 GPa, shear modulus 51.3 GPa, Young's modulus 127 GPa, Poisson's ratio 0.23."]}, "run_times": {"this_calculation": ["The learned potential PET-OMat, finite-difference Hessian to precondition DFT's relaxation, 2 runs (2 atoms): 10 s each on 4 vCPUs (AMD EPYC).", "VASP, vdW-DF3-opt2 relaxation in a fixed cell for the elastic constants, 2 runs (2 atoms, 432 k-points, 2 steps): 23 to 40 s each on 16 vCPUs (AMD EPYC).", "Together these used 18 vCPU-minutes."]}}